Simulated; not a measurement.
{"material": "AuIn₂ on 3C-SiC(001)", "family": "contacts to silicon carbide", "design": {"semiconductor": "3C-SiC", "face": "(001)", "contact": "AuIn2"}, "name": "AuIn₂ on 3C-SiC(001)", "semiconductor": "3C-SiC", "semiconductor_face": "(001)", "contact": "AuIn2", "contact_structure": "relaxed from COD 9009001", "contact_space_group": "Fm-3m", "spin": "none, so any magnetic order is left out", "terminating_element": null, "segregated_element": null, "method": "Periodic cells of alternating semiconductor and contact, each with two interfaces and its own orientation of the contact, which takes the strain. The learned potential PET-MAD chose each cell's endings and arrangement. Our DFT code then relaxed all but the semiconductor's middle in r²SCAN (PAW, 480 eV). A barrier joins r²SCAN's Fermi level to the bulk's HSE06 band edges through the electrostatic potential in that middle, with spin–orbit coupling in the valence edge. It and the interface energy are means of the cell's two interfaces. The interface energy is against the bulk semiconductor and the strained contact, whose strain energy is the learned potential's, at the chemical potentials given, which are in the middle of any range that is left free, and against the pure element for any added atoms. That with no reservoir has each cell at the potentials that favour it least, of those that the two crystals allow. A relaxation has settled once its forces are under 0.12 eV/Å and the next step promises under 0.03 eV, or once they are under 0.35 eV/Å and two steps have gained under 0.03 eV.", "check_against_measurements": {"summary": "This method failed its comparison with measurements on such contacts. Against 8 published barriers of cleanly laid or reacted contacts on bare 6H-SiC, it was 0.39 eV off (root mean square), and 0.18 eV too high on average. Seven more, on oxygen-covered 3C-SiC, were 0.71 eV too low. Over all 15, the difference between two contacts was 0.51 eV off, which is worse than the 0.41 eV of predicting none, and had the right sign in only 12 of 23 pairs that differ by 0.2 eV or more. Most compounds, and interface energies, are unchecked. The calculated gaps are 0.11 to 0.14 eV under the measured ones in Hara's thesis (Kyoto University). So these values are this method's, and aren't known to be a real contact's.", "properties": {}}, "notes": ["every interface is clean and at 0 K; the search lets the outer 3 to 4 Å of each crystal mix, which for a reactive metal can take up most or all of the contact, as that may be only 11 Å thick", "the search is short and can miss the lowest arrangement, and the barriers have no image lowering or band bending", "the k-mesh is shifted to leave out the zone's centre, so states at a band's very edge aren't sampled; a negative barrier means that the Fermi level lies in the band, and its size is rough", "VASP supplied the band edges' small steps from the k-mesh to the true extrema, and the spin–orbit shift"], "caution": "Some of these results are doubtful; see the notes after them.", "electron_barrier_eV": 0.44, "hole_barrier_eV": 1.78, "hse06_band_gap_eV": 2.22, "interface_energy_J_per_m2": 1.77, "interface_energy_with_no_reservoir_J_per_m2": 2.35, "values_are": "means over the cells", "cells_without_a_result": 0, "barrier_standard_error_eV": 0.19, "barrier_standard_error_is": "from the 0.27 eV by which such a contact's cells usually scatter", "chemical_potentials_against_the_elements_eV": {"Si": -0.36, "C": -0.36, "Au": -0.47, "In": -0.23}, "cells": [{"contact_face": "(100)", "contact_strains_percent": [-6.3, -6.3], "area_angstrom2": 37.9, "formula": "C36Au12In16Si40", "electron_barrier_eV": 0.56, "hole_barrier_eV": 1.67, "interface_energy_J_per_m2": 1.61, "k_mesh": [4, 4, 1], "largest_force_eV_per_angstrom": 0.062, "relaxation_settled": true, "thickest_mixed_layer_angstrom": 0.0, "contact_atoms": 28, "contact_atoms_over_3.6_angstrom_from_the_semiconductors": 22, "structure_from_the_learned_potential": {"lattice_angstrom": [[6.157, 0.0, 0.0], [0.0, 6.157, 0.0], [3.084, 3.058, 37.873]], "species": ["In", "In", "In", "In", "Au", "Au", "Au", "Si", "Si", "Si", "Si", "C", "C", "C", "C", "Si", "Si", "Si", "Si", "C", "C", "C", "C", "Si", "Si", "Si", "Si", "C", "C", "C", "C", "Si", "Si", "Si", "Si", "C", "C", "C", "C", "Si", "Si", "Si", "Si", "C", "C", "C", "C", "Si", "Si", "Si", "Si", "C", "C", "C", "C", "Si", "Si", "Si", "Si", "C", "C", "C", "C", "Si", "Si", "Si", "Si", "C", "C", "C", "C", "Si", "Si", "Si", "Si", "C", "C", "C", "C", "Si", "Si", "Si", "Si", "Au", "Au", "Au", "In", "In", "In", "In", "Au", "Au", "In", "In", "In", "In", "Au", "Au", "In", "In", "In", "In", "Au", "Au"], "cartesian_positions_angstrom": [[1.532, 6.11, -14.083], [1.532, 3.127, -14.084], [4.634, 6.112, -14.08], [4.632, 3.125, -14.08], [0.008, 1.545, -12.297], [3.082, 4.626, -12.138], [3.079, 1.547, -12.04], [4.874, 4.623, -10.4], [1.284, 4.622, -10.402], [4.731, 1.544, -10.302], [1.428, 1.545, -10.299], [4.637, 3.095, -9.263], [4.637, 6.151, -9.262], [1.518, 6.15, -9.264], [1.519, 3.096, -9.263], [3.077, 6.15, -8.199], [3.078, 3.094, -8.199], [0.0, 6.159, -8.146], [6.157, 3.086, -8.145], [3.078, 1.543, -7.109], [3.078, 4.622, -7.095], [-0.002, 1.543, -7.069], [-0.001, 4.622, -7.066], [1.545, 1.541, -5.993], [4.61, 1.541, -5.992], [1.544, 4.62, -5.987], [4.612, 4.62, -5.987], [1.542, 0.002, -4.902], [1.542, 3.079, -4.902], [4.614, 0.002, -4.902], [4.614, 3.08, -4.901], [3.079, 3.079, -3.81], [3.079, 0.0, -3.81], [6.157, 3.079, -3.81], [6.157, 0.0, -3.81], [3.079, 4.618, -2.721], [3.079, 1.539, -2.721], [6.157, 4.618, -2.721], [6.157, 1.539, -2.721], [4.618, 1.539, -1.633], [4.618, 4.618, -1.633], [1.539, 1.539, -1.633], [1.539, 4.618, -1.633], [4.618, 3.079, -0.544], [4.618, 0.0, -0.544], [1.539, 3.079, -0.544], [1.539, 0.0, -0.544], [0.0, 0.0, 0.544], [0.0, 3.079, 0.544], [3.079, 0.0, 0.544], [3.079, 3.079, 0.544], [0.0, 1.539, 1.633], [0.0, 4.618, 1.633], [3.079, 1.539, 1.633], [3.079, 4.618, 1.633], [1.539, 4.618, 2.721], [1.539, 1.539, 2.721], [4.618, 4.618, 2.721], [4.618, 1.539, 2.721], [1.539, 0.0, 3.81], [1.539, 3.079, 3.81], [4.618, 0.0, 3.81], [4.618, 3.079, 3.81], [3.079, 3.081, 4.896], [3.079, -0.006, 4.896], [6.157, 3.083, 4.901], [6.158, -0.008, 4.901], [3.078, 1.537, 5.975], [6.157, 1.537, 5.978], [3.079, 4.616, 6.003], [6.157, 4.616, 6.016], [4.615, 1.536, 7.056], [1.542, 1.535, 7.056], [1.551, 4.614, 7.108], [4.607, 4.614, 7.109], [4.605, 0.016, 8.174], [1.552, 0.015, 8.173], [1.553, 3.055, 8.174], [4.606, 3.055, 8.174], [0.001, 0.11, 9.209], [0.002, 2.958, 9.21], [3.081, 2.817, 9.31], [3.079, 0.25, 9.312], [6.156, 4.612, 10.947], [3.079, 4.612, 11.051], [0.004, 1.532, 11.208], [1.593, 3.055, 12.985], [4.575, 3.059, 12.988], [4.578, 6.158, 12.987], [1.589, 6.158, 12.988], [3.086, 1.524, 14.852], [0.008, 4.603, 14.771], [4.636, 6.132, 16.597], [1.534, 3.076, 16.597], [4.636, 3.074, 16.596], [1.535, 6.131, 16.598], [0.009, 1.523, 18.394], [3.09, 4.6, 18.393], [1.536, 6.129, 20.182], [4.636, 3.073, 20.184], [1.537, 3.072, 20.183], [4.637, 6.128, 20.184], [3.086, 1.52, 21.93], [0.012, 4.599, 22.008]]}, "structure_relaxed_in_r2scan": {"lattice_angstrom": [[6.157, 0.0, 0.0], [0.0, 6.157, 0.0], [3.086, 3.065, 37.608]], "species": ["In", "In", "In", "In", "Au", "Au", "Au", "Si", "Si", "Si", "Si", "C", "C", "C", "C", "Si", "Si", "Si", "Si", "C", "C", "C", "C", "Si", "Si", "Si", "Si", "C", "C", "C", "C", "Si", "Si", "Si", "Si", "C", "C", "C", "C", "Si", "Si", "Si", "Si", "C", "C", "C", "C", "Si", "Si", "Si", "Si", "C", "C", "C", "C", "Si", "Si", "Si", "Si", "C", "C", "C", "C", "Si", "Si", "Si", "Si", "C", "C", "C", "C", "Si", "Si", "Si", "Si", "C", "C", "C", "C", "Si", "Si", "Si", "Si", "Au", "Au", "Au", "In", "In", "In", "In", "Au", "Au", "In", "In", "In", "In", "Au", "Au", "In", "In", "In", "In", "Au", "Au"], "cartesian_positions_angstrom": [[1.515, 6.106, -14.02], [1.516, 3.132, -14.02], [4.644, 6.107, -14.018], [4.643, 3.131, -14.018], [0.001, 1.541, -12.29], [3.079, 4.621, -12.144], [3.079, 1.544, -12.033], [4.878, 4.619, -10.421], [1.28, 4.62, -10.422], [4.718, 1.541, -10.317], [1.44, 1.541, -10.317], [4.643, 3.093, -9.276], [4.643, 6.146, -9.276], [1.515, 6.146, -9.276], [1.515, 3.094, -9.277], [3.079, 6.147, -8.217], [3.079, 3.091, -8.217], [0.0, 6.157, -8.155], [6.158, 3.081, -8.155], [3.079, 1.54, -7.114], [3.079, 4.619, -7.104], [0.0, 1.54, -7.072], [0.0, 4.619, -7.069], [1.548, 1.54, -5.999], [4.61, 1.54, -5.999], [1.546, 4.618, -5.994], [4.612, 4.619, -5.994], [1.544, 0.001, -4.903], [1.544, 3.078, -4.903], [4.614, 0.001, -4.903], [4.614, 3.078, -4.903], [3.079, 3.079, -3.81], [3.079, 0.0, -3.81], [6.157, 3.079, -3.81], [6.157, 0.0, -3.81], [3.079, 4.618, -2.721], [3.079, 1.539, -2.721], [6.157, 4.618, -2.721], [6.157, 1.539, -2.721], [4.618, 1.539, -1.633], [4.618, 4.618, -1.633], [1.539, 1.539, -1.633], [1.539, 4.618, -1.633], [4.618, 3.079, -0.544], [4.618, 0.0, -0.544], [1.539, 3.079, -0.544], [1.539, 0.0, -0.544], [0.0, 0.0, 0.544], [0.0, 3.079, 0.544], [3.079, 0.0, 0.544], [3.079, 3.079, 0.544], [0.0, 1.539, 1.633], [0.0, 4.618, 1.633], [3.079, 1.539, 1.633], [3.079, 4.618, 1.633], [1.539, 4.618, 2.721], [1.539, 1.539, 2.721], [4.618, 4.618, 2.721], [4.618, 1.539, 2.721], [1.539, 0.0, 3.81], [1.539, 3.079, 3.81], [4.618, 0.0, 3.81], [4.618, 3.079, 3.81], [3.079, 3.082, 4.906], [3.079, -0.006, 4.906], [6.157, 3.085, 4.91], [6.157, -0.008, 4.91], [3.079, 1.538, 5.986], [6.157, 1.538, 5.987], [3.079, 4.616, 6.016], [6.158, 4.616, 6.027], [4.617, 1.537, 7.073], [1.541, 1.537, 7.073], [1.551, 4.616, 7.133], [4.607, 4.616, 7.133], [4.605, 0.022, 8.197], [1.553, 0.022, 8.197], [1.553, 3.052, 8.196], [4.605, 3.052, 8.197], [0.001, 0.097, 9.241], [0.001, 2.976, 9.242], [3.079, 2.819, 9.345], [3.079, 0.255, 9.345], [6.155, 4.614, 10.957], [3.079, 4.613, 11.077], [0.003, 1.535, 11.225], [1.592, 3.049, 12.976], [4.573, 3.05, 12.977], [4.574, 6.172, 12.977], [1.592, 6.173, 12.976], [3.084, 1.531, 14.828], [0.006, 4.609, 14.759], [4.622, 6.133, 16.534], [1.546, 3.081, 16.535], [4.624, 3.08, 16.535], [1.548, 6.132, 16.535], [0.007, 1.526, 18.289], [3.086, 4.605, 18.328], [1.532, 6.143, 20.074], [4.639, 3.064, 20.075], [1.532, 3.065, 20.075], [4.64, 6.143, 20.075], [3.085, 1.525, 21.762], [0.008, 4.604, 21.842]]}}, {"contact_face": "(110)", "contact_strains_percent": [-0.6, -6.3], "area_angstrom2": 56.9, "formula": "C54Au13In21Si60", "electron_barrier_eV": 0.32, "hole_barrier_eV": 1.9, "interface_energy_J_per_m2": 1.93, "rough_electron_barriers_at_the_semiconductors_upper_and_lower_faces_from_the_field_in_its_middle_eV": [-0.05, 0.69], "k_mesh": [4, 4, 1], "largest_force_eV_per_angstrom": 0.099, "relaxation_settled": true, "thickest_mixed_layer_angstrom": 0.0, "contact_atoms": 34, "contact_atoms_over_3.6_angstrom_from_the_semiconductors": 23, "structure_from_the_learned_potential": {"lattice_angstrom": [[6.157, 0.0, 0.0], [0.0, 9.236, 0.0], [2.732, -2.805, 35.663]], "species": ["In", "In", "Au", "Au", "In", "In", "In", "In", "Au", "Au", "Si", "Si", "Si", "Si", "Si", "Si", "C", "C", "C", "C", "C", "C", "Si", "Si", "Si", "Si", "Si", "Si", "C", "C", "C", "C", "C", "C", "Si", "Si", "Si", "Si", "Si", "Si", "C", "C", "C", "C", "C", "C", "Si", "Si", "Si", "Si", "Si", "Si", "C", "C", "C", "C", "C", "C", "Si", "Si", "Si", "Si", "Si", "Si", "C", "C", "C", "C", "C", "C", "Si", "Si", "Si", "Si", "Si", "Si", "C", "C", "C", "C", "C", "C", "Si", "Si", "Si", "Si", "Si", "Si", "C", "C", "C", "C", "C", "C", "Si", "Si", "Si", "Si", "Si", "Si", "C", "C", "C", "C", "C", "C", "Si", "Si", "Si", "Si", "Si", "Si", "C", "C", "C", "C", "C", "C", "Si", "Si", "Si", "Si", "Si", "Si", "Au", "Au", "Au", "In", "In", "In", "Au", "In", "Au", "In", "In", "In", "In", "In", "In", "In", "Au", "Au", "In", "In", "In", "In", "Au", "Au"], "cartesian_positions_angstrom": [[3.362, 1.384, -14.806], [3.611, 5.923, -14.712], [5.146, 8.379, -14.573], [5.055, 3.547, -14.329], [0.584, 5.814, -14.153], [0.316, 1.406, -13.308], [3.007, 8.025, -12.684], [3.128, 4.34, -12.238], [2.974, 1.536, -12.114], [0.093, 7.756, -12.103], [4.804, 1.551, -10.396], [1.27, 1.55, -10.341], [1.214, 4.613, -10.348], [4.937, 4.632, -10.333], [4.519, 7.699, -10.334], [1.657, 7.69, -10.29], [4.636, 3.081, -9.271], [4.62, 0.015, -9.275], [1.507, 3.08, -9.261], [1.529, 0.014, -9.258], [4.637, 6.165, -9.256], [1.545, 6.144, -9.256], [3.076, 3.084, -8.214], [3.081, 0.025, -8.181], [3.09, 6.139, -8.18], [6.147, 9.231, -8.162], [0.006, 6.176, -8.152], [6.147, 3.077, -8.143], [3.08, 7.701, -7.103], [3.076, 1.555, -7.095], [3.08, 4.609, -7.092], [-0.002, 4.628, -7.074], [6.152, 1.533, -7.073], [0.001, 7.704, -7.07], [1.541, 1.542, -5.991], [1.546, 7.7, -5.99], [1.543, 4.618, -5.99], [4.612, 7.699, -5.988], [4.614, 4.618, -5.988], [4.611, 1.542, -5.988], [1.54, 3.08, -4.902], [1.542, 6.159, -4.903], [1.542, 0.002, -4.903], [4.617, 3.08, -4.9], [4.614, 6.158, -4.902], [4.614, 0.002, -4.902], [3.079, 0.0, -3.81], [3.079, 3.079, -3.81], [3.079, 6.157, -3.81], [6.157, 0.0, -3.81], [6.157, 3.079, -3.81], [6.157, 6.157, -3.81], [3.079, 1.539, -2.721], [3.079, 4.618, -2.721], [3.079, 7.696, -2.721], [6.157, 1.539, -2.721], [6.157, 4.618, -2.721], [6.157, 7.696, -2.721], [4.618, 7.696, -1.633], [4.618, 1.539, -1.633], [4.618, 4.618, -1.633], [1.539, 7.696, -1.633], [1.539, 1.539, -1.633], [1.539, 4.618, -1.633], [4.618, 0.0, -0.544], [4.618, 3.079, -0.544], [4.618, 6.157, -0.544], [1.539, 0.0, -0.544], [1.539, 3.079, -0.544], [1.539, 6.157, -0.544], [0.0, 6.157, 0.544], [0.0, 0.0, 0.544], [0.0, 3.079, 0.544], [3.079, 6.157, 0.544], [3.079, 0.0, 0.544], [3.079, 3.079, 0.544], [0.0, 7.696, 1.633], [0.0, 1.539, 1.633], [0.0, 4.618, 1.633], [3.079, 7.696, 1.633], [3.079, 1.539, 1.633], [3.079, 4.618, 1.633], [1.539, 4.618, 2.721], [1.539, 7.696, 2.721], [1.539, 1.539, 2.721], [4.618, 4.618, 2.721], [4.618, 7.696, 2.721], [4.618, 1.539, 2.721], [1.539, 6.157, 3.81], [1.539, 0.0, 3.81], [1.539, 3.079, 3.81], [4.618, 6.157, 3.81], [4.618, 0.0, 3.81], [4.618, 3.079, 3.81], [3.078, 3.079, 4.897], [3.078, 6.154, 4.892], [3.078, -0.003, 4.89], [6.158, 3.078, 4.9], [6.158, 6.153, 4.893], [6.158, -0.0, 4.892], [3.079, 1.535, 5.988], [6.157, 7.693, 5.982], [3.076, 7.691, 5.984], [0.002, 1.535, 6.001], [3.078, 4.621, 6.0], [0.002, 4.62, 6.005], [4.618, 7.692, 7.057], [4.612, 1.532, 7.074], [1.55, 1.528, 7.077], [1.535, 7.69, 7.063], [4.616, 4.621, 7.085], [1.543, 4.623, 7.09], [1.56, 3.072, 8.165], [4.608, 3.075, 8.171], [4.609, 9.222, 8.159], [1.544, 9.216, 8.167], [4.613, 6.167, 8.177], [1.536, 6.171, 8.193], [0.01, 3.016, 9.195], [6.149, 9.184, 9.213], [3.086, 3.07, 9.274], [3.082, 9.088, 9.25], [3.085, 6.296, 9.262], [6.14, 6.232, 9.268], [3.088, 4.684, 11.083], [3.069, 1.458, 11.072], [6.158, 1.494, 11.08], [0.242, 4.481, 11.372], [0.024, 7.789, 11.578], [2.868, 7.688, 11.729], [4.543, 3.121, 13.091], [2.962, 5.307, 13.837], [4.637, 7.744, 13.871], [3.052, 0.908, 13.842], [0.034, 0.97, 13.826], [6.028, 5.325, 14.106], [-0.058, 3.127, 16.279], [0.072, 7.792, 16.169], [3.138, 7.785, 16.241], [3.189, 3.128, 16.333], [1.624, 5.418, 16.306], [1.592, 0.885, 16.247], [3.147, 5.537, 18.764], [3.085, 0.742, 18.887], [0.103, 0.885, 18.672], [0.109, 5.42, 18.702], [4.715, 7.78, 18.517], [4.564, 3.139, 18.808]]}, "structure_relaxed_in_r2scan": {"lattice_angstrom": [[6.157, 0.0, 0.0], [0.0, 9.236, 0.0], [2.629, -2.816, 35.547]], "species": ["In", "In", "Au", "Au", "In", "In", "In", "In", "Au", "Au", "Si", "Si", "Si", "Si", "Si", "Si", "C", "C", "C", "C", "C", "C", "Si", "Si", "Si", "Si", "Si", "Si", "C", "C", "C", "C", "C", "C", "Si", "Si", "Si", "Si", "Si", "Si", "C", "C", "C", "C", "C", "C", "Si", "Si", "Si", "Si", "Si", "Si", "C", "C", "C", "C", "C", "C", "Si", "Si", "Si", "Si", "Si", "Si", "C", "C", "C", "C", "C", "C", "Si", "Si", "Si", "Si", "Si", "Si", "C", "C", "C", "C", "C", "C", "Si", "Si", "Si", "Si", "Si", "Si", "C", "C", "C", "C", "C", "C", "Si", "Si", "Si", "Si", "Si", "Si", "C", "C", "C", "C", "C", "C", "Si", "Si", "Si", "Si", "Si", "Si", "C", "C", "C", "C", "C", "C", "Si", "Si", "Si", "Si", "Si", "Si", "Au", "Au", "Au", "In", "In", "In", "Au", "In", "Au", "In", "In", "In", "In", "In", "In", "In", "Au", "Au", "In", "In", "In", "In", "Au", "Au"], "cartesian_positions_angstrom": [[3.551, 1.381, -14.726], [3.607, 5.907, -14.693], [5.121, 8.303, -14.533], [5.155, 3.599, -14.386], [0.621, 5.897, -14.219], [0.422, 1.377, -13.369], [3.008, 7.994, -12.639], [3.129, 4.371, -12.228], [2.946, 1.539, -12.074], [0.097, 7.778, -12.092], [4.805, 1.543, -10.38], [1.22, 1.544, -10.338], [1.228, 4.615, -10.367], [4.935, 4.627, -10.346], [4.535, 7.697, -10.336], [1.642, 7.687, -10.288], [4.627, 3.078, -9.268], [4.611, 0.007, -9.262], [1.495, 3.076, -9.268], [1.52, 0.009, -9.258], [4.633, 6.16, -9.256], [1.549, 6.14, -9.256], [3.068, 3.079, -8.227], [3.074, 0.026, -8.185], [3.09, 6.13, -8.183], [6.14, 9.221, -8.163], [0.004, 6.176, -8.161], [6.14, 3.076, -8.148], [3.076, 7.697, -7.097], [3.072, 1.553, -7.087], [3.076, 4.604, -7.086], [-0.003, 4.626, -7.069], [6.151, 1.53, -7.066], [-0.001, 7.699, -7.06], [1.539, 1.54, -5.993], [1.546, 7.698, -5.991], [1.541, 4.616, -5.993], [4.608, 7.696, -5.992], [4.612, 4.616, -5.992], [4.608, 1.541, -5.992], [1.539, 3.079, -4.895], [1.542, 6.157, -4.896], [1.542, 0.001, -4.895], [4.617, 3.078, -4.894], [4.613, 6.156, -4.896], [4.613, 0.0, -4.896], [3.079, 0.0, -3.81], [3.079, 3.079, -3.81], [3.079, 6.157, -3.81], [6.157, 0.0, -3.81], [6.157, 3.079, -3.81], [6.157, 6.157, -3.81], [3.079, 1.539, -2.721], [3.079, 4.618, -2.721], [3.079, 7.696, -2.721], [6.157, 1.539, -2.721], [6.157, 4.618, -2.721], [6.157, 7.696, -2.721], [4.618, 7.696, -1.633], [4.618, 1.539, -1.633], [4.618, 4.618, -1.633], [1.539, 7.696, -1.633], [1.539, 1.539, -1.633], [1.539, 4.618, -1.633], [4.618, 0.0, -0.544], [4.618, 3.079, -0.544], [4.618, 6.157, -0.544], [1.539, 0.0, -0.544], [1.539, 3.079, -0.544], [1.539, 6.157, -0.544], [0.0, 6.157, 0.544], [0.0, 0.0, 0.544], [0.0, 3.079, 0.544], [3.079, 6.157, 0.544], [3.079, 0.0, 0.544], [3.079, 3.079, 0.544], [0.0, 7.696, 1.633], [0.0, 1.539, 1.633], [0.0, 4.618, 1.633], [3.079, 7.696, 1.633], [3.079, 1.539, 1.633], [3.079, 4.618, 1.633], [1.539, 4.618, 2.721], [1.539, 7.696, 2.721], [1.539, 1.539, 2.721], [4.618, 4.618, 2.721], [4.618, 7.696, 2.721], [4.618, 1.539, 2.721], [1.539, 6.157, 3.81], [1.539, 0.0, 3.81], [1.539, 3.079, 3.81], [4.618, 6.157, 3.81], [4.618, 0.0, 3.81], [4.618, 3.079, 3.81], [3.078, 3.081, 4.904], [3.079, 6.152, 4.897], [3.079, -0.001, 4.894], [6.16, 3.079, 4.904], [6.159, 6.154, 4.898], [6.159, -0.0, 4.897], [3.082, 1.535, 5.99], [6.161, 7.693, 5.985], [3.078, 7.691, 5.979], [0.006, 1.535, 5.998], [3.081, 4.623, 6.011], [0.006, 4.62, 6.005], [4.614, 7.693, 7.058], [4.619, 1.531, 7.08], [1.55, 1.527, 7.087], [1.546, 7.69, 7.069], [4.628, 4.624, 7.099], [1.54, 4.626, 7.108], [1.557, 3.068, 8.176], [4.627, 3.072, 8.175], [4.61, 9.22, 8.152], [1.554, 9.214, 8.174], [4.621, 6.175, 8.18], [1.541, 6.177, 8.205], [0.015, 2.98, 9.23], [6.151, 9.098, 9.228], [3.095, 3.079, 9.272], [3.093, 9.168, 9.273], [3.096, 6.214, 9.288], [6.147, 6.378, 9.285], [3.084, 4.621, 11.127], [3.111, 1.517, 11.097], [6.178, 1.427, 11.082], [0.174, 4.53, 11.394], [0.194, 7.799, 11.796], [3.001, 7.677, 11.622], [4.55, 3.14, 13.266], [2.911, 5.354, 13.81], [4.544, 7.764, 13.903], [3.016, 0.914, 13.837], [0.003, 0.945, 13.838], [5.997, 5.402, 14.102], [-0.095, 3.127, 16.158], [0.028, 7.823, 16.187], [3.074, 7.78, 16.264], [3.125, 3.15, 16.206], [1.561, 5.442, 16.279], [1.553, 0.884, 16.21], [3.113, 5.498, 18.722], [3.054, 0.786, 18.746], [0.065, 0.871, 18.599], [0.074, 5.433, 18.645], [4.681, 7.781, 18.507], [4.56, 3.133, 18.638]]}}], "notes_on_the_results": {"notes": ["at electron barriers under 0.02 eV the Fermi level is inside r²SCAN's own conduction band, whose electrons may hold the barrier up", "the search could add or remove atoms at the chemical potentials given, as if from a reservoir, and the interface energy includes what that gained; had the two crystals been their only source, with pure elements left over, the same cells would give 2.35 J/m², or less if those elements reacted in turn"]}, "run_times": ["structure search with the learned potential PET-MAD, 3 runs (104 to 148 atoms): 803 to 893 s each on 16 vCPUs (AMD EPYC).", "r²SCAN relaxation in our DFT code, 2 runs (104 to 148 atoms): 59 to 67 s each on 16 vCPUs (AMD EPYC).", "r²SCAN single point in our DFT code (104 atoms): 109 s on 16 vCPUs (AMD EPYC).", "r²SCAN single point in our DFT code (148 atoms): 100 s on 16 vCPUs (AMD EPYC)."]}